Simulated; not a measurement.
{"formula": "TiSnSe3", "space_group": "P2_1/m", "property": "Mössbauer parameters", "of": {"nucleus": "119Sn"}, "method": {"name": "r²SCAN+rVV10", "program": "dft", "known_error": "In our tests its isomer shifts missed 27 measured ones by 0.12 mm/s on average, and its splittings were typically a quarter off, and too large for tin(II)."}, "notes": ["The parameters are for atoms at rest. Velocities are for the γ ray of 23.87 keV. The splitting has the sign of eQVzz, for the excited level's tabulated quadrupole moment Q of −132 mb (Stone, IAEA, INDC(NDS)-0833, 2021).", "The isomer shift is against CaSnO₃ or SnO₂, from the density at the nucleus by a straight line that is fitted to the measured shifts of 27 sites. How well it ranks similar crystals hasn't been tested.", "Spin–orbit coupling is left out, which can move the gradients at and beside Sn. In our tests it moved some heavy elements' by next to nothing, and Bi's in Bi₂Se₃ by over half.", "Where the asymmetry is near 1, the signs and Vzz's axis say little."], "structure": {"cell": {"a": 7.116, "b": 3.721, "c": 9.228, "beta": 91.84}, "sites": [["Ti", "2e", 0.0683, 0.25, 0.1747], ["Sn", "2e", 0.4419, 0.25, 0.7952], ["Se", "2e", 0.0755, 0.25, 0.6765], ["Se", "2e", 0.3603, 0.25, 0.3457], ["Se", "2e", 0.7824, 0.25, 0.9893]], "relaxed_in": "r²SCAN+rVV10", "starting_structure": "a calculated one from the Alexandria database"}, "values": {"sites": {"Sn": {"isomer_shift_mm_per_s": 3.2, "quadrupole_splitting_mm_per_s": -0.68, "Vzz_1e21_V_per_m2": 7.36, "asymmetry": 0.88, "Vzz_axis": "at 89° to its shortest bond (to Se)"}}}, "ground_state": {"method": "r²SCAN+rVV10", "program": "dft", "energy_above_hull_meV_per_atom": 81, "magnetic_order": "none", "kind_of_order_is_decided_in_this_method": false}, "notes_on_the_results": {"notes": ["By Löwdin's projections, Sn's valence shell holds 1.75 s and 1.83 p electrons, of which the p orbital along the axis of Vzz holds 0.58 electrons, and the two across it 0.63 each on average. These counts move charge from anions to cations, so they compare only between sites with like neighbours, and to about 0.03 electron. In our tests an imbalance of under 0.2 electron followed the gradient poorly. In a few test crystals an s electron was worth about +3.6 mm/s of shift, and a p electron −0.4.", "The remaining notes are on the crystal's structure and ground state.", "Another structure of this formula, one from Alexandria in space group Pnma, lies 66 meV per atom below the crystal."]}, "run_times": {"this_property": ["r²SCAN+rVV10 single point with electric field gradients, 2 runs (10 atoms): 32 s (792 k-points) and 51 s (1,584 k-points) on 16 vCPUs (Intel Xeon).", "r²SCAN+rVV10 single point (10 atoms, 360 k-points): 26 s on 16 vCPUs (Intel Xeon).", "Together these used 29 vCPU-minutes."]}}